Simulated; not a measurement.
{"formula": "In2O3", "space_group": "Pbcn", "property": "surface energy and band edges", "of": {"face": "(1 0 0)", "termination": "O, with In at 0.29 Å beneath it as cut"}, "method": {"name": "r²SCAN on a slab, with HSE06 for the band edges that are marked so", "program": "dft", "known_error": "In our tests on ten faces, ionisation energies were on average 0.4 eV off in HSE06 and 0.8 in r²SCAN, and up to 1.1 and 1.7 too low (MgO), and seven faces' affinities 0.3 and 0.4 eV off on average, and up to 0.9 and 1.2; the surface energy is untested."}, "notes": ["The band edges are the crystal's own, and leave out the face's states in the gap.", "The cut breaks 12.9 In–O (2.15 Å) bonds per nm², for the two new faces together.", "The slab is bare and stoichiometric. A learned potential (PET-OMat) chose its cut and starting positions, from which r²SCAN relaxed it, with its middle held. A reconstruction may have been missed.", "The remaining notes are on the crystal's structure and ground state.", "The gap of an oxide of Zn, Cd, In or tetravalent Sn in r²SCAN is often half the real one."], "caution": "The crystal's structure or ground state is in some doubt; see the notes after the results.", "values": {"surface_energy_J_per_m2": 1.28, "ionisation_energy_eV": 6.34, "electron_affinity_eV": 4.76, "ionisation_energy_hse06_eV": 6.96, "electron_affinity_hse06_eV": 4.48, "gap_at_face_eV": 1.22, "filled_surface_states_above_valence_top_eV": 0.36, "tensile_surface_stress_averaged_over_directions_N_per_m": -0.3, "outer_atoms_move_out_from_slab_middle_A": {"O": -0.06}}, "measured": ["Measured on In2O3 (Ia-3): electron affinity 4.5 eV.", "Measured on In2O3 (Ia-3): ionisation energy 8.15 eV."], "structure": {"cell": {"a": 7.974, "b": 5.516, "c": 5.611}, "sites": [["In", "8d", 0.1146, 0.2475, 0.0288], ["O", "4c", 0, 0.9573, 0.25], ["O", "8d", 0.1508, 0.3903, 0.3955]], "relaxed_in": "r²SCAN", "starting_structure": "a calculated one from the Materials Project", "slab": {"atoms": 60, "thickness_A": 23.9, "surface_cell": {"a": 5.52, "b": 5.61, "gamma": 90.0}}}, "ground_state": {"method": "r²SCAN", "program": "dft", "energy_above_hull_meV_per_atom": 39, "magnetic_order": "none"}, "notes_on_the_results": {"notes": ["The remaining notes are on the crystal's structure and ground state.", "The crystal lies 39 meV per atom above another structure of this formula, a measured one (COD 2310009) in space group Ia-3."]}, "run_times": {"this_property": ["The learned potential PET-OMat, first guess at the structure, which DFT may not use (20 atoms): 12 s on 4 vCPUs (AMD EPYC).", "The learned potential PET-OMat, screening and relaxations of candidate slabs, 3 runs (at most 128 atoms): from 93 s (1 face) to 7.1 min (13 faces) on 16 vCPUs (AMD EPYC), summing to 11 min.", "r²SCAN relaxation in a fixed cell, 6 runs (cell with vacuum): from 16 s (40 atoms, 9 k-points, 4 steps) to 2.1 min (120 atoms, 6 k-points, 7 steps) on 16 vCPUs (AMD EPYC), summing to 4.7 min.", "r²SCAN single point, 5 runs: from 9 s (20 atoms, 4×4×4 k-mesh) to 33 s (40 atoms, 16 k-points, cell with vacuum) on 4 vCPUs (AMD EPYC), summing to 1.8 min.", "r²SCAN single point, 7 runs: from 16 s (40 atoms, 72 k-points) to 1.7 min (120 atoms, 12 k-points, cell with vacuum) on 16 vCPUs (AMD EPYC), summing to 4.7 min.", "r²SCAN single point with band energies, 3 runs (cell with vacuum): from 59 s (60 atoms, 20 k-points, bands at 29 k-points) to 3.1 min (120 atoms, 12 k-points, bands at 14 k-points) on 16 vCPUs (AMD EPYC), summing to 5.2 min.", "r²SCAN single point with band energies, 2 runs (20 atoms, bands at 1 k-point): 5 s (32 k-points) and 5 s (36 k-points) on 4 vCPUs (AMD EPYC).", "HSE06 single point with band energies (20 atoms, 32 k-points, bands at 2 k-points): 29 s on 16 vCPUs (AMD EPYC).", "HSE06 single point, 2 runs (40 atoms, 9 k-points, cell with vacuum): 5.0 to 6.7 min each on 16 vCPUs (AMD EPYC).", "HSE06 single point (80 atoms, 6 k-points, cell with vacuum): 28 min on 32 vCPUs (AMD EPYC).", "Together these used 25 vCPU-hours.", "These runs were for 3 cuts of its faces together."]}}